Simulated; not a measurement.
{"formula": "Ti2O3", "space_group": "C2/m", "property": "relaxed structure and formation energy", "method": {"name": "r²SCAN+U (U = 1.4 eV on Ti)", "program": "dft", "known_error": "On oxides and halides with a U in our tests, it missed measured formation enthalpies by 0.03 eV per atom and volumes by 1% on average. Its competing phases and elements may have used any of our builds. Put on one zero, their energies agreed within 0.13 meV per atom in nine of ten, but about one magnetic run in fifty ended in another state."}, "notes": ["A learned potential took the relaxation's first steps, and DFT finished it. No distortion of lower symmetry was looked for, except any that an order of spins or orbitals brings, so the crystal may be unstable against one.", "The hull is built from a list of measured and predicted phases of these elements, in the same method. Most of those were relaxed by a learned potential and then loosely by DFT, which in a few left the potential's cell as it was.", "The energies of the metals with a U, and of O₂, F₂ and Cl₂, each have a shift that is fitted to measured formation enthalpies.", "A label such as Ti1 counts that element's sites, in the structure's order.", "The formation energy is relative to Ti's fitted energy and O₂'s fitted energy.", "Its gap is called direct or indirect in the zone of the magnetic cell, which is twice as large as the crystal's primitive cell and folds its bands.", "In our tests on six oxides and oxyhalides of Ti or V with one d electron, the gap in r²SCAN with a U was 0.1 to 0.7 eV too narrow in three, but about 0.8 too wide in the three whose measured gaps are only 0.1 to 0.2 eV.", "r²SCAN+U can choose the wrong magnetic order, or give one to a crystal that really has none.", "A U can give moments to a compound with one d electron that really has none, as it does the metal SrVO₃, and VO₂, whose ions really pair."], "caution": "Some of these results are doubtful; see the notes after them.", "values": {"formation_energy_eV_per_atom": -3.137, "energy_above_hull_meV_per_atom": 9, "band_gap_eV": 1.05, "gap_is_direct": false, "least_direct_gap_eV": 1.08, "density_g_per_cm3": 4.3, "volume_Å3_per_atom": 11.1, "magnetic_order": "antiferromagnetic", "kind_of_order_is_decided_in_this_method": true, "net_moment_μB_per_formula_unit": 0.0, "dimensions_of_bonding": 3, "is_polar": false, "nearest_neighbours_Å": {"Ti–O": 1.88}, "neighbours": {"Ti1": "6 O (4 at 1.96 to 2.01 and 2 at 2.27 Å) [TiO₆ octahedron, uneven bonds, angles 79 to 99°]", "Ti2": "6 O at 1.88 to 2.19 Å [TiO₆ octahedron, uneven bonds, angles 78 to 103°]", "O1": "4 Ti (1 at 1.96, 2 at 2.06 and 1 at 2.14 Å)", "O2": "5 Ti (1 at 2.00, 2 at 2.19 and 2 at 2.27 Å)", "O3": "3 Ti (1 at 1.88 and 2 at 2.01 Å)"}, "shortest_distances_of_other_pairs_Å": {"Ti–Ti": 2.87}, "lowest_mixture_of_other_formulas": [{"formula": "Ti3O5", "space_group": "Cmc2_1", "share_of_atoms": 0.64, "formation_energy_eV_per_atom": -3.22, "structure_is_from": "our own calculations"}, {"formula": "Ti4O5", "space_group": "I4/m", "share_of_atoms": 0.36, "formation_energy_eV_per_atom": -2.902, "structure_is_from": "the Materials Project"}], "energy_above_that_mixture_meV_per_atom": -31}, "measured": ["Measured on Ti2O3 (corundum, R-3c): band gap 0.1 eV (approximate, low-temperature insulating phase).", "Measured on Ti2O3 (corundum, R-3c): band gap 0.1 eV (earlier experiment).", "Measured on Ti2O3 (hexagonal, R-3c): density 4.6 g/cm³ (theoretical density).", "Measured on Ti2O3 (trigonal, R-3c): density 4.6 g/cm³.", "Measured on Ti2O3 (corundum, R-3c): density 4486 kg/m³ (calculated density).", "Measured on Ti2O3 (β, R-3c): formation enthalpy -1520.9 kJ/mol (298 K).", "Measured on Ti2O3 (corundum, R-3c): formation enthalpy -367 kcal/mol.", "Measured on Ti2O3 (R-3c): volume 10.44 Å³/atom (diffraction).", "Measured on Ti2O3 (R-3c): volume 10.53 Å³/atom (diffraction)."], "structure": {"cell": {"a": 11.485, "b": 3.039, "c": 6.629, "beta": 106.42}, "sites": [["Ti", "4i", 0.1422, 0, 0.3242], ["Ti", "4i", 0.3542, 0, 0.1769], ["O", "4i", 0.162, 0, 0.0397], ["O", "4i", 0.2058, 0, 0.6373], ["O", "4i", 0.4759, 0, 0.7098]], "relaxed_in": "r²SCAN+U (U = 1.4 eV on Ti)", "before_relaxation": {"source": "a calculated one from the Open Quantum Materials Database", "space_group": "C2/m", "cell": {"a": 10.914, "b": 2.966, "c": 6.656, "beta": 104.7}, "sites": [["Ti", "4i", 0.1444, 0, 0.3273], ["Ti", "4i", 0.3424, 0, 0.1687], ["O", "4i", 0.1444, 0, 0.0304], ["O", "4i", 0.2079, 0, 0.6463], ["O", "4i", 0.4739, 0, 0.6971]]}}, "notes_on_the_results": {"notes": ["Through its 6 O, each Ti shares a face with 1 Ti, edges with 4 Ti, and corners with 8 Ti (Ti–O–Ti 120 to 139°).", "The crystal lies 9 meV per atom above another structure of this formula, one from OQMD in space group Immm. That structure has a formation energy of −3.146 eV per atom and 11.3 Å³ per atom, and is listed with 5 atoms in its primitive cell. On its own mesh of k-points, that structure's gap is 0.8 eV in r²SCAN+U (a full calculation may find another magnetic order, and a gap that differs by about 1 eV).", "The Ti₃O₅ in the mixture lies 24 meV per atom below a measured form, which is in space group C2/m (COD 2310725).", "Another structure of this formula, one from the Materials Project in space group C2/c, lies 3 meV per atom above the crystal, which counts as a tie, and its volume is about 2% smaller.", "Occupations of the d shells' natural orbitals, out of 1 for each spin, with U = 1.4 eV on Ti: Ti1, majority 0.94, 0.25, 0.19, 0.13, 0.11 and minority 0.22, 0.19, 0.12, 0.10, 0.09; Ti2, majority 0.95, 0.25, 0.18, 0.13, 0.12 and minority 0.23, 0.18, 0.12, 0.11, 0.08.", "The electrons with a U may settle in several states, and this is the lowest that a search found in this cell."]}, "run_times": {"relaxation_and_ground_state": ["The learned potential PET-MAD, first guess at the structure, which DFT may not use (10 atoms): 14 s on 4 vCPUs (AMD EPYC).", "r²SCAN+U single point, 25 runs: from 12 s (10 atoms, 96 k-points, spin-polarised) to 55 s (20 atoms, 60 k-points, spin-polarised, light settings) on 4 vCPUs, summing to 11 min.", "r²SCAN+U single point, 16 runs (spin-polarised): from 7 s (20 atoms, 36 k-points, light settings) to 61 s (20 atoms, 240 k-points) on 16 vCPUs (AMD EPYC), summing to 5.9 min.", "r²SCAN+U search for the lowest filling of the orbitals, 2 runs (spin-polarised, light settings): 25 s (20 atoms, 12 k-points) and 2.1 min (10 atoms, 25 k-points) on 4 vCPUs (AMD EPYC).", "r²SCAN+U relaxation, 5 runs (spin-polarised): from 21 s (10 atoms, 200 k-points, 4 steps) to 34 s (20 atoms, 48 k-points, 7 steps) on 16 vCPUs (AMD EPYC), summing to 2.4 min.", "r²SCAN+U single point with band energies, 3 runs (20 atoms, 240 k-points, spin-polarised): from 20 s (bands at 15 k-points) to 31 s (bands at 155 k-points) on 16 vCPUs (AMD EPYC), summing to 76 s.", "Together these used 3.5 vCPU-hours."]}}